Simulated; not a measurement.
{"formula": "Ag3ZnF7", "space_group": "Cm", "property": "refractive index and optical absorption", "method": {"name": "r²SCAN by independent particles, moved to HSE06's gap, without excitons, local fields, phonons or spin–orbit coupling", "program": "dft", "known_error": "We have no test on magnets, and in our tests on 54 other crystals with direct gaps over 1.2 eV, it missed the refractive index measured below the gap by 3% on average."}, "notes": ["The onsets share the error of HSE06's gap. We have no test on such magnets, and in our tests on 44 magnetic insulators of 3d metals HSE06 missed the measured gap by 0.7 eV on average.", "Coordinates of k are in the reciprocal axes of the conventional cell.", "The remaining notes are on the crystal's structure and ground state.", "r²SCAN can choose the wrong magnetic order, or give one to a crystal that really has none."], "caution": "Some of these results are doubtful; see the notes after them.", "values": {"refractive_index_at_long_wavelengths": 2.13, "electronic_permittivity": 4.55, "refractive_index_at_589_nm": 1.82, "refractive_index_at_589_nm_by_polarisation": {"at 47° from a": 0.0, "at 23° from c": 2.12, "along b": 2.41}, "birefringence_at_long_wavelengths": 0.347, "birefringence_at_589_nm": 2.41, "abbe_number": null, "onset_of_direct_absorption_at_1_per_μm_eV": 1.64, "onset_above_band_gap_eV": 0.05, "onset_of_direct_absorption_at_10_per_μm_eV": 1.66, "direct_absorption_at_589_nm_per_μm": 0.0073, "efficiency_of_an_ideal_solar_cell_0.5_μm_thick_by_direct_absorption_percent": 24.5}, "structure": {"cell": {"a": 7.563, "b": 7.767, "c": 5.572, "beta": 114.2}, "sites": [["Ag", "2a", 0, 0, 0], ["Ag", "4b", 0.0077, 0.2745, 0.5018], ["Zn", "2a", 0.5036, 0, 0.9999], ["F", "2a", 0.3341, 0, 0.1947], ["F", "2a", 0.6621, 0, 0.778], ["F", "2a", 0.9959, 0, 0.4585], ["F", "4b", 0.1429, 0.3019, 0.2446], ["F", "4b", 0.3713, 0.2045, 0.7591]], "relaxed_in": "r²SCAN", "starting_structure": "a calculated one from the Alexandria database"}, "ground_state": {"method": "r²SCAN", "program": "dft", "energy_above_hull_meV_per_atom": 63, "magnetic_order": "antiferromagnetic"}, "notes_on_the_results": {"notes": ["Every transition is moved up by 1.30 eV, which makes the least direct gap 1.64 eV, as in HSE06. The band gap in HSE06 is 1.59 eV, and without phonons nothing is absorbed between the two.", "The transition across r²SCAN's least direct gap, at a point near k = (0, 0.5, 0.5), is weak: its Kane energy 2|p|²/m is 0.05 eV, as a mean over polarisations. No transition at that point up to 3.0 eV higher has a mean Kane energy of 1 eV. But absorption is strong just above that gap, so the transition across the least direct gap doesn't describe the edge.", "The polarisations' onsets lie close together: their spread, from where one reaches 1 per μm to where all do, is 0.01 eV.", "Up to 9 eV, the mean ε₂, smoothed by 0.1 eV, has peaks of 8.2 at 1.8 eV, 5.0 at 2.4 eV, 1.5 at 3.3 eV and 2.6 at 5.1 eV.", "Light of 589 nm lies above the direct gap, so the index there is the real part of a complex one, which we haven't tested and which can change fast with the wavelength. The mean index rises by 0.0999 from 656 to 486 nm, for an Abbe number of 8.5, which doesn't count, since the crystal absorbs at or near those wavelengths.", "Sunlight (AM1.5G) offers 25.9 mA/cm² above the band gap of 1.59 eV, of which a film 500 nm thick on a mirror, with no reflection at its front, absorbs 20.8 by direct transitions. With only the radiative loss of a perfect absorber with that gap, a film's efficiency would be 24.5%. That is as uncertain as the absorption near the edge.", "The shift exceeds the gap that it corrects, so the strength of the absorption near the edge is uncertain. Where that absorption is strong, the index is uncertain too, even at long wavelengths. In a magnet one shift for all transitions is crude, and those within an ion's own shell, which colour many such crystals, are missing.", "The remaining notes are on the crystal's structure and ground state.", "Started from a learned potential's guess instead, DFT relaxes the crystal into another form, with space group P-1 and 13.65 Å³ per atom, which is 5 meV per atom lower.", "Without a U, the gap in r²SCAN of a compound with moments on an open d shell can be several times too narrow."]}, "run_times": {"this_property": ["HSE06 single point with band energies (11 atoms, 48 k-points, bands at 5 k-points, spin-polarised): 37 s on 16 vCPUs (AMD EPYC).", "r²SCAN single point with independent-particle optics (11 atoms, 640 k-points, 92 bands, k·p interpolation between the k-points, spin-polarised): 2.4 min on 16 vCPUs (AMD EPYC).", "r²SCAN single point with independent-particle optics (11 atoms, 640 k-points, 1 k-point for the optics, 14 empty bands, spin-polarised): 2.3 min on 16 vCPUs (AMD EPYC).", "Together these used 84 vCPU-minutes."]}}